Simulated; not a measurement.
{"formula": "MnRhSe2", "space_group": "Pmm2", "property": "lattice thermal conductivity", "of": {"temperature_K": 300}, "method": {"name": "the phonons' Boltzmann equation with three-phonon, four-phonon and isotope scattering but none by electrons or spins, and wave-like tunnelling between branches, on forces from r²SCAN+rVV10", "program": "The DFT code, phono3py 4.13 and FourPhonon 1.3, with our own scripts for the force constants", "known_error": "In our test on six metals, against the lattice's part in published calculations that have the electrons' scattering, three came within 15% and three were about 2 to 4 times too high, and four carbides and nitrides that we checked for their high values were 4 to 9 times too high."}, "notes": ["The crystal is taken as perfectly ordered, and any mixing of its elements on one kind of site, as in a solid solution, would usually lower the conductivity, and greatly if their masses differ widely.", "The conductivity is a mean over directions, for the perfect lattice as it is at 0 K, whether or not that survives to this temperature.", "The force constants were fitted to the forces in 140 randomly displaced supercells, without the long-range forces of Born charges, which need a gap.", "Across weak bonds the value is the least sure: in three layered crystals, other random supercells moved it by 11 to 24%, and the ratio of the best direction to the worst by up to 37%.", "The forces are those of the antiferromagnetic state that was calculated, at 0 K. Heat that the spins carry is left out, and so is their scattering of phonons. That scattering would lower the lattice's part, above all where the spins are disordered.", "The strongest bonds set the cubic forces' share, which says little of a loosely held atom.", "The carriers' medians are weighted by the heat that each mode carries, and that of the free path needn't be the product of the other two. These medians follow whichever modes still carry the heat, so more scattering can raise them.", "The carriers' speed along a direction is only its part that way, and the figures that name no direction are of the mean.", "Branches are counted from the lowest at each wavevector.", "The phonons' mesh has 3,757 wavevectors, and a listed mode's share of the heat is that of all its equivalent wavevectors together. The modes nearest Γ also stand for the longer waves that the mesh misses, so their shares, and those of the lowest frequencies, depend on the mesh.", "Tunnelling between branches is in the conductivity, and is left out of the shares of the heat and of the medians.", "An element's sites are numbered in the order in which the structure lists them.", "The heat capacity and the diffusivity too are the vibrations' alone.", "The supercells' electrons are smeared by 0.2 eV, which weakens any anomaly that comes from the Fermi surface.", "Wavevectors q are in the reciprocal axes of the conventional cell.", "The remaining notes are on the crystal's structure and ground state.", "Without a U, r²SCAN+rVV10 can turn an insulating sulfide or selenide with moments into a metal, as r²SCAN did GaV₄S₈ in our tests, though most such metals had no gap in HSE06 either.", "r²SCAN+rVV10 can give a metal moments that are too large, or that the real one lacks, and can choose the wrong order."], "caution": "Some of these results are doubtful; see the notes after them.", "values": {"conductivity_W_per_m_K": 2.4, "conductivity_by_axis_W_per_m_K": {"a": 3.5, "b": 2.6, "c": 1.1}, "isotopically_pure_conductivity_W_per_m_K": 2.4, "conductivity_in_100_nm_grains_W_per_m_K": 1.8, "conductivity_by_axis_within_one_100_nm_grain_W_per_m_K": {"a": 2.6, "b": 2.1, "c": 0.65}, "frequency_below_which_heat_is_carried_in_100_nm_grains_cm-1": {"50%": 39, "90%": 85}, "percent_of_heat_by_the_lowest_three_branches_in_100_nm_grains": 91, "lattice_thermal_diffusivity_mm2_per_s": 1.2, "isochoric_heat_capacity_MJ_per_m3_K": 1.91, "heat_carriers": {"median_free_path_nm": 24, "median_speed_km_per_s": 1.8, "median_lifetime_ps": 14, "percent_of_heat_capacity_that_carries_half_the_heat": 1.6}, "heat_carriers_along_the_best_direction": {"median_speed_km_per_s": 1.5, "median_lifetime_ps": 13, "percent_of_heat_capacity_that_carries_half_the_heat": 1.1}, "heat_carriers_along_the_worst_direction": {"median_speed_km_per_s": 1.0, "median_lifetime_ps": 25, "percent_of_heat_capacity_that_carries_half_the_heat": 0.24}, "frequency_below_which_heat_is_carried_cm-1": {"50%": 34, "90%": 75}, "percent_of_heat_by_frequency_cm-1": {"0 to 20": 22, "20 to 40": 40, "40 to 60": 22, "60 to 80": 8, "80 to 100": 3, "100 to 120": 1, "120 to 140": 1, "over 140": 4}, "percent_of_heat_by_branch": {"1": 22, "2": 35, "3": 36, "4": 1, "5": 1, "6": 2, "7 to 12": 4}, "modes_that_carry_the_most_heat": [{"branch": 3, "at": "q = (0, 0, 1/13)", "equivalent_wavevectors": 2, "frequency_cm-1": 11, "speed_km_per_s": 2.4, "lifetime_ps": 220, "percent_of_heat": 2.6}, {"branch": 3, "at": "q = (1/17, 0, 0)", "equivalent_wavevectors": 2, "frequency_cm-1": 16, "speed_km_per_s": 3.0, "lifetime_ps": 100, "percent_of_heat": 2.2}, {"branch": 3, "at": "q = (1/17, 1/17, 1/13)", "equivalent_wavevectors": 8, "frequency_cm-1": 29, "speed_km_per_s": 3.4, "lifetime_ps": 25, "percent_of_heat": 1.9}, {"branch": 3, "at": "q = (1/17, 0, 1/13)", "equivalent_wavevectors": 4, "frequency_cm-1": 20, "speed_km_per_s": 2.8, "lifetime_ps": 57, "percent_of_heat": 1.7}, {"branch": 3, "at": "q = (1/17, 1/17, 0)", "equivalent_wavevectors": 4, "frequency_cm-1": 27, "speed_km_per_s": 3.6, "lifetime_ps": 23, "percent_of_heat": 1.2}, {"branch": 2, "at": "q = (2/17, 1/17, 1/13)", "equivalent_wavevectors": 8, "frequency_cm-1": 21, "speed_km_per_s": 2.6, "lifetime_ps": 30, "percent_of_heat": 1.1}, {"branch": 3, "at": "q = (0, 1/17, 0)", "equivalent_wavevectors": 2, "frequency_cm-1": 14, "speed_km_per_s": 2.8, "lifetime_ps": 61, "percent_of_heat": 1.1}, {"branch": 3, "at": "q = (0, 1/17, 1/13)", "equivalent_wavevectors": 4, "frequency_cm-1": 19, "speed_km_per_s": 2.7, "lifetime_ps": 37, "percent_of_heat": 1.0}], "heat_capacity_weighted_anharmonic_linewidth_percent_of_frequency": 3.3, "cubic_forces_at_classical_thermal_displacements_percent_of_harmonic": 25, "four_phonon_percent_of_heat_carrying_phonons_scattering": 11, "tunnelling_percent_of_conductivity": 3}, "structure": {"cell": {"a": 3.805, "b": 3.963, "c": 5.451}, "sites": [["Mn", "1a", 0, 0, 0], ["Rh", "1d", 0.5, 0.5, 0.0181], ["Se", "1b", 0, 0.5, 0.7356], ["Se", "1c", 0.5, 0, 0.2898]], "relaxed_in": "r²SCAN+rVV10", "starting_structure": "a calculated one from the Alexandria database"}, "ground_state": {"method": "r²SCAN+rVV10", "program": "dft", "energy_above_hull_meV_per_atom": 244, "magnetic_order": "antiferromagnetic"}, "notes_on_the_results": {"notes": ["In r²SCAN+rVV10 the crystal has no gap, or one of under 0.1 eV. Heat that electrons carry, which is most of a good metal's, is left out, and so is their scattering of phonons. In our test, InAs, InSb and black phosphorus, whose calculated gaps are under 0.1 eV, came within 13% of their measured conductivities. Cu, TiC and θ-TaN came within 15% of the lattice's part in published calculations that have that scattering, but W was 4 times as high. Al was about 2 to 3.5 times as high as published even without it. TiN, HfN, TaC and NbC, which were checked for their high values, were 4 to 9 times as high as published lattice parts.", "The conductivity would be 14% higher without four-phonon scattering, and 5% lower in the relaxation-time approximation.", "Our own correction for the longest sound waves, which phono3py's mesh samples poorly, gives 8% of the conductivity.", "The grains' walls are taken to scatter every phonon. The conductivity in grains includes 0.07 W/(m K) of tunnelling, which was calculated again with the walls' scattering added to the modes' widths. The values by axis within one grain include tunnelling.", "Tunnelling isn't calculated again for the mean values without four-phonon scattering and with one isotope of each element, but is held at 0.07 W/(m K).", "By the fitted force constants, the lowest optical mode at Γ is 98 cm⁻¹, moving the atoms mostly along a, with 82% of its kinetic energy on Se (56% on Se2 and 26% on Se1) and 14% on Rh; and the lowest mode of the waves that double the cell, at q = (0, 0, 1/2), is 29 cm⁻¹, moving the atoms mostly along b, with 50% of its kinetic energy on Se (27% on Se1 and 23% on Se2), 32% on Rh and 18% on Mn. Under 40 cm⁻¹ the fit can be off by tens of cm⁻¹, and can hide a weak instability. A mode can be low because its atoms are heavy, so these shares needn't show which atom is held most loosely.", "The fitted force constants give no imaginary phonon.", "Its harmonic spectrum, by frozen waves, leaves it unsettled whether any mode is imaginary.", "The remaining notes are on the crystal's structure and ground state.", "The crystal's relaxation began in space group Pm with 4 atoms in the primitive cell, and ended within 0.03 Å of the higher symmetry of space group Pmm2."]}, "run_times": {"this_property": ["Drawing of randomly displaced supercells: 1 s on 4 vCPUs (AMD EPYC).", "r²SCAN+rVV10 single point, 144 runs (spin-polarised): from 23 s (32 atoms, 24 k-points) to 4.8 min (40 atoms, 4×4×4 k-mesh) on 16 vCPUs, summing to 2.8 h.", "phono3py and FourPhonon, phonon Boltzmann transport with three-phonon scattering and randomly sampled four-phonon processes, after a fit of force constants to given forces (4 atoms, 3,757 three-phonon q-points): 5.2 min on 16 vCPUs (AMD EPYC).", "Together these used 46 vCPU-hours."]}}